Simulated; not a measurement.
{"formula": "Ag3SbSe4", "space_group": "Pmn2_1", "property": "point defect", "of": {"defect": "Se on Sb's site"}, "method": {"name": "r²SCAN+rVV10 supercell at one k-point, searched from several starting structures in PBEsol, corrected for its size, and set against HSE06's band edges", "program": "VASP 6.6.1, with our DFT code for the band edges and the permittivity, and pydefect 0.10.1 for the correction"}, "notes": ["Only the nearest neighbours are listed, so longer bonds may be left out.", "The remaining notes are on the crystal's structure and ground state.", "r²SCAN+rVV10 puts Cu's and Ag's filled d levels too high, so such a compound's gap is typically 0.6 to 1.1 eV too narrow, and can close."], "caution": "Some of these results are doubtful; see the notes after them.", "structure": {"cell": {"a": 8.137, "b": 7.531, "c": 6.805}, "sites": [["Ag", "2a", 0, 0.1641, 0], ["Ag", "4b", 0.203, 0.2804, 0.3669], ["Sb", "2a", 0, 0.8039, 0.3981], ["Se", "2a", 0, 0.0964, 0.5783], ["Se", "2a", 0, 0.8192, 0.0285], ["Se", "4b", 0.2454, 0.6238, 0.5025]], "relaxed_in": "r²SCAN+rVV10", "starting_structure": "a guess, made by putting other elements into another crystal's structure, and relaxing or resizing it with learned potentials"}, "values": {"stable_charges": null, "transition_levels": null, "formation_energy_with_fermi_level_at_valence_band_top_eV": null, "formation_energy_with_fermi_level_in_mid_gap_eV": null}, "ground_state": {"method": "r²SCAN+rVV10", "program": "our DFT code", "energy_above_hull_meV_per_atom": 46, "magnetic_order": "none"}, "notes_on_the_results": {"notes": ["Charges from +1 to −3 were calculated, in a supercell of 48 atoms whose images lie 10.2 Å apart. There, at one mean-value k-point, away from Γ, VASP relaxed 20 defect structures with PBEsol, and then, with r²SCAN+rVV10, the best at each charge that the defect held. A relaxation stops, often at its first step in the second functional, once it is predicted to gain under 4 meV more in the first or 8 meV in the second, and that gain is counted. One that runs out of steps may have up to 50 meV left. The size correction (after Kumagai and Oba) uses a static permittivity of 11.6 to 12.3 by axis, from our DFT code's perturbation theory with r²SCAN. That functional gives this crystal a direct gap of only 0.37 eV, so the permittivity is a rough one, from a coarse k-mesh that avoids the points of high symmetry.", "The band edges are HSE06's, by our DFT code, 0.9 eV apart. Aligned by the mean electrostatic potential, HSE06's valence-band top lies 0.34 eV below r²SCAN+rVV10's, and its conduction-band bottom 0.21 eV above r²SCAN+rVV10's, whose gap is 0.32 eV with the supercell's settings. These values leave out spin–orbit coupling, which hardly changes the ground state's gap. Unless it is said below, a deep level stays put while those edges move, so its depth changes by that edge's shift.", "The defect's levels aren't settled, since at a charge of −2 and −3 the whole cell rearranged. Started from the same rearrangement, the perfect supercell gains nothing that matters in PBEsol, so the rearrangement is the defect's own, and reaches too far for this cell.", "The study goes on without counting those runs of the defect, so none of the numbers below is settled. That leaves no calculated state at a charge of −2 and −3, though one there may be stable. It may lie far lower, so any formation energy below may be far too high, and any charge beyond those that were calculated is a guess. As the Fermi level rises through the gap, the defect's charge goes from +1 to 0, then −1. (+1/0) lies 0.27 eV above the valence-band top and 0.61 eV below the conduction-band bottom. (0/−1) lies 0.47 eV above the valence-band top and 0.40 eV below the conduction-band bottom. A missing state could only deepen the donor level.", "At a charge of +1, it has 4 Se at 2.38 to 2.53 Å, where Sb had 4 Se at 2.52 Å. At a charge of 0, with one unpaired electron and 46% of the atoms' spin on two Se, it has 4 Se at 2.40 to 2.58 Å, where Sb had 4 Se at 2.52 Å. At a charge of −1, it has 4 Se at 2.40 to 2.88 Å, where Sb had 4 Se at 2.52 Å, and lies 0.3 Å off the site, and one Ag atom has moved 1.1 Å off its site, and two Se have formed a bond of 2.75 Å.", "Formation energy, not settled: 1.25 eV with the Fermi level in mid-gap (0.98 eV at the valence-band top and 0.84 eV at the conduction-band bottom), under the conditions of growth that favour the defect most, with chemical potentials, counted from the elements at 0 K, of −0.05 eV for Se and −0.66 eV for Sb, in equilibrium with solid AgSe₂ (structure by analogy), solid Ag₂Se from the Materials Project and solid AgSbSe₂ (structure by analogy). These energies put the crystal 46 meV per atom above its competing phases of other formulas, so it is taken as level with them, which narrows the chemical potentials' range or fixes them.", "At a charge of −1 the defect can capture a hole from the valence-band top, which frees 0.47 eV. Its luminescence isn't settled, since its levels aren't, so these numbers are only for information. The atoms then move, by 17.2 amu^½ Å in mass-weighted distance, and give 0.14 eV to phonons, so the emission peaks at 0.34 eV. Of that relaxation, 0.03 eV is the correction for the cell's size, mostly for the ions' polarisation beyond it. The motion and its forces are only those within the cell. By the forces that set off that motion, the phonons' mean energy is 9 meV, and so the Huang–Rhys factor is 15. That makes the band 0.08 eV wide at half its height in the cold, and 0.20 eV at 300 K. The two states' parabolas cross 0.21 eV up, which is the classical barrier to capture without light. Any error in HSE06's gap passes into these energies.", "At a charge of −1, −2 and −3 at least one starting structure didn't settle, or rearranged the whole cell, and is left out. Not every starting structure settled in the search for a distortion that traps an electron at a charge of +1, so a lower state at a charge of 0 may have been missed.", "These further numbers aren't settled. States at a charge of −2 and −3 aren't counted, since the whole cell rearranged. If they are counted, then by r²SCAN+rVV10's own states, at +1, 0, −1, −2 and −3, the uncounted state at a charge of −2 misses being stable by 0.55 eV, and the uncounted state at a charge of −3 misses being stable by 0.05 eV. A carrier in a wide orbital is counted from its band edge there, and moves with it from r²SCAN to HSE06. The energy of so spread an electron depends on the cell. At its one k-point, the perfect crystal's lowest empty level lies 0.61 eV above the conduction-band bottom.", "The test by which the rearrangement is called the defect's own counts from a perfect supercell that had already rearranged with no defect. By PBEsol, that cell's atoms had moved by 0.26 Å in the root mean square, and it had fallen by 0.39 eV (8 meV per atom). So at the search's rough settings the crystal itself isn't stable, and the rearrangement may not be the defect's own.", "The remaining notes are on the crystal's structure and ground state.", "The crystal's relaxation moved far from the starting structure.", "The ground state's band edges weren't searched for again with spin–orbit coupling, so its gap with that may be too wide."], "on_the_method": {"known_error": "This sort of defect wasn't checked systematically, but donors' levels deeper than 0.1 eV were 0.4 eV from measured ones on average, and anion vacancies' 0.6 eV; formation energies were 0.5 eV off for Schottky and Frenkel pairs, nearly all in halides, and a like calculation of neutral oxygen vacancies was 0.8 eV off."}}, "run_times": {"this_property": ["Our DFT code, r²SCAN single point, 2 runs (16 atoms): 21 s (24 k-points) and 41 s (96 k-points) on 4 vCPUs (AMD EPYC).", "Our DFT code, r²SCAN single point with band energies (16 atoms, 54 k-points, bands at 63 k-points): 28 s on 16 vCPUs (AMD EPYC).", "Our DFT code, r²SCAN single point with band energies, 2 runs (16 atoms, 54 k-points): 34 s (bands at 9 k-points) and 35 s (bands at 7 k-points) on 4 vCPUs (AMD EPYC).", "Our DFT code, HSE06 single point with band energies (16 atoms, 36 k-points, bands at 2 k-points): 5.0 min on 16 vCPUs (AMD EPYC).", "Our DFT code, HSE06 single point (16 atoms, 36 k-points): 5.2 min on 16 vCPUs (AMD EPYC).", "Our DFT code, r²SCAN single point with band energies (16 atoms, 54 k-points, bands at 4 k-points): 24 s on 4 vCPUs (AMD EPYC).", "Our DFT code, r²SCAN DFPT permittivity and Born charges with their ground state (16 atoms, 24 k-points): 6.6 min on 16 vCPUs (AMD EPYC).", "Our DFT code, r²SCAN DFPT Γ-point phonons with their ground state (16 atoms, 24 k-points): 52 min on 16 vCPUs (AMD EPYC).", "pydefect, finite-size charge corrections, 22 runs: 2 to 5 s each on 4 vCPUs, summing to 58 s.", "Its runs, timed or not, include those on the perfect crystal, and any on an element, but not those behind its hull of competing phases."]}}